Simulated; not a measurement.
{"film": "amorphous Ga₂O₃", "defect": "one added H", "method": "Plane-wave PAW DFT in VASP 6.6.1, with the potentials In_d, Ga_d_GW, Zn, O and H, at 450 eV, in a periodic amorphous cell of about 72 metal atoms, made self-consistent at the one k-point (¼, ¼, ¼). Each run begins with a rough one in PBEsol, which in a charged cell gives a BRMIX warning, as it starts from neutral atoms. Every run is a single point at a structure that r²SCAN relaxed in our DFT code, in a cell that a learned potential had quenched. A defect's structure is a minimum from a search about one site. It needn't be the lowest there, nor its charge the stable one. The cell has one defect for about 100 O, and a uniform background cancels any charge. Its O are matched to the perfect film's by the least movement, which also names any vacant site, and a distance from the defect is from the nearest of that site and its H. The O K edge is the absorption of X-rays by one O's 1s electron, in the dipole approximation, as the mean of three polarisations. The cell is made self-consistent, without spin, with a whole 1s electron or half of one taken from that O and from the cell, in the meta-GGA r²SCAN or LAK. With that density held, the empty levels are found at four special k-points. A line's energy is its level, plus the cost in total energy of the whole hole in the same functional, plus one constant for each method, which puts crystalline ZnO's highest peak at 537.6 eV, the median of seven published spectra, which span 1.1 eV. Lines are Gaussians, 1 eV wide at half height, and there are no vibrations or excitations of a second electron. Everything is for 528 to 548 eV. The edge is where the cross-section first reaches 0.25 Mb, the mean energy is weighted by it, and a peak is a maximum that stands out by 3% of the highest. An initial-state shift is the depth of r²SCAN's 1s level with no hole, less the mean in the perfect cell. For that, the levels of the half of the atoms that lie furthest from the defect are aligned with the perfect cell's. The O is the hydroxyl's, or at a vacancy the one within 4 Å whose level the vacancy changes most, up or down. It's compared with the O at the same site of the perfect film. A film's spectrum would be the mean over all its O. The initial-state shifts aren't corrected for the charged defect's periodic images or background. In, Ga and Zn count as bonded to O within 2.65, 2.35 and 2.5 Å, and to H within 2.45, 2.2 and 2.25, and H to O within 1.3.", "film's_making": "The film is modelled by 8 cubic, periodic and stoichiometric cells of 180 atoms, with no surface and no hydrogen of their own. A learned potential cooled each from a melt, at 10 K/ps from 1,900 to 700 K, at no pressure. r²SCAN relaxed the cells to zero pressure, though a cube keeps a shear stress of about 1 GPa, and aged them: it put a vacancy (neutral, and +2) or a proton at each O, or a hydride beside each metal atom, relaxed, undid that and relaxed again, and kept any form that was over 0.04 eV lower with no O–O or metal–metal bond. A wider search can still find lower ones. A sputtered or ALD film isn't made so, and its structure may differ.", "known_errors": "At three sites in r²SCAN with a whole hole, a 3×3×3 mesh in place of the four k-points changed the cross-section by 1% on average, and moved the edge and peaks by at most 0.1 eV, though a faint peak can come or go. No larger cell was tried, and no second code has repeated a spectrum.", "lab_check": "Six measured peaks of crystalline β-Ga₂O₃, In₂O₃ and Mg(OH)₂ were compared with our nearest ones. On the scale that we had fixed beforehand, from the highest peaks of ZnO and MgO, r²SCAN's with a whole hole were 1.0 eV off on average, or 30% of the peaks' spacing, which misses our bar of 15%. That matched different peaks of MgO, so after seeing the spectra we set the scale here on ZnO alone. On it the miss is 0.5 eV (15%) with a whole hole in either functional, which is no fresh test. Half a hole does as well on the oxides, but gives no separate first peak in the hydroxide. The heights weren't checked, and we found no measured spectrum of a film like these or of a defect.", "series": "O K edges: added H atoms in amorphous Ga₂O₃", "cell": {"name": "cell 2, site 148", "atoms_with_no_defect": "Ga72 O108", "side_Å": 12.88, "film's_density_g/cm³": 5.26}, "charge": "+1", "hydrogen_is": "a hydroxyl", "atoms_within_4_Å_of_the_defect_or_described_below,_by_their_numbers_in_this_cell,_xyz_in_Å": "H 180: 0.00 0.00 0.00; O 151: -0.65 0.08 -0.71; O 109: 0.79 -2.18 -0.20; Ga 49: -0.17 1.60 -1.74; O 95: -0.06 -0.85 2.40; Ga 19: -2.59 -0.17 0.18; Ga 20: -0.83 -2.22 -1.18; O 124: -2.05 0.96 1.50; O 160: 1.42 2.10 -1.05; O 148: -2.26 -1.98 -0.02; Ga 24: 0.66 -2.52 1.67; O 104: 1.79 1.47 2.18; O 94: 2.49 -0.35 -1.95; Ga 26: 3.06 1.11 -0.81; Ga 62: 1.49 -0.10 3.05; Ga 68: 2.45 -2.03 -1.22; Ga 0: -1.58 -0.05 3.04; O 143: -3.15 0.33 -1.58; O 93: -1.39 -1.70 -2.86; O 130: -1.56 2.85 -1.68; O 89: 2.31 -1.66 2.37; Ga 52: 0.44 2.70 2.58; O 88: -0.68 1.19 -3.52; O 87: 3.79 0.33 0.79", "about_this_form": ["The film doesn't go back once this defect is undone, so its changes include a lasting rearrangement."], "O": "atom 151", "is": "a hydroxyl's O", "neighbours_(and_how_many_O_each_metal_has)": "Ga at 1.90 Å (4 O), Ga at 2.15 Å (5 O); H at 0.970 Å", "from_the_defect_Å": 0.97, "in_the_perfect_film": "Ga at 1.83 Å (4 O), Ga at 1.90 Å (5 O), Ga at 1.99 Å (5 O)", "moved_from_there_Å": 0.2, "initial-state_shift_in_r²SCAN_eV": 1.19, "of_which_the_change_from_the_perfect_film_eV": 1.48, "absorption_in_the_perfect_film": {"cross-section_in_Mb_at_every_0.5_eV_from_528_eV": {"r²SCAN, whole hole": "0.00 0.00 0.00 0.00 0.00 0.00 0.00 0.03 0.08 0.19 0.44 0.77 0.98 1.02 0.87 0.76 0.70 0.53 0.47 0.55 0.58 0.67 0.88 1.17 1.30 1.19 1.00 0.83 0.67 0.51 0.38 0.30 0.26 0.25 0.26 0.27 0.27 0.26 0.25 0.24 0.26", "r²SCAN, half a hole": "0.00 0.00 0.00 0.00 0.00 0.00 0.01 0.05 0.10 0.20 0.35 0.53 0.77 0.97 0.98 0.90 0.70 0.51 0.52 0.54 0.55 0.61 0.78 1.09 1.47 1.55 1.36 1.29 1.16 0.88 0.60 0.42 0.33 0.31 0.33 0.36 0.35 0.31 0.28 0.29 0.32", "LAK, whole hole": "0.00 0.00 0.00 0.00 0.00 0.00 0.01 0.03 0.09 0.22 0.47 0.77 0.96 0.98 0.83 0.74 0.67 0.50 0.47 0.56 0.56 0.63 0.82 1.07 1.23 1.16 0.96 0.80 0.68 0.51 0.37 0.30 0.26 0.26 0.27 0.27 0.26 0.25 0.23 0.23 0.25"}, "peaks_in_eV_(and_Mb)": {"r²SCAN, whole hole": "534.3 (1.03), 540.0 (1.30)", "r²SCAN, half a hole": "534.7 (0.99), 540.3 (1.57), 545.6 (0.36)", "LAK, whole hole": "534.3 (0.99), 540.1 (1.23)"}, "edge_eV": {"r²SCAN, whole hole": 532.65, "r²SCAN, half a hole": 532.69, "LAK, whole hole": 532.57}, "mean_energy_eV": {"r²SCAN, whole hole": 538.94, "r²SCAN, half a hole": 539.51, "LAK, whole hole": 538.92}}, "absorption_with_the_defect": {"cross-section_in_Mb_at_every_0.5_eV_from_528_eV": {"r²SCAN, whole hole": "0.00 0.00 0.00 0.00 0.00 0.00 0.00 0.00 0.00 0.00 0.01 0.05 0.16 0.39 0.82 1.37 1.80 1.82 1.31 0.80 0.58 0.56 0.64 0.69 0.79 0.99 1.00 0.86 0.76 0.68 0.53 0.43 0.41 0.37 0.33 0.30 0.28 0.30 0.31 0.30 0.30", "r²SCAN, half a hole": "0.00 0.00 0.00 0.00 0.00 0.00 0.00 0.00 0.00 0.00 0.01 0.03 0.09 0.20 0.40 0.61 0.84 1.29 1.63 1.32 0.89 0.75 0.74 0.73 0.95 1.26 1.35 1.26 1.13 0.89 0.69 0.66 0.63 0.53 0.45 0.38 0.36 0.35 0.35 0.36 0.37", "LAK, whole hole": "0.00 0.00 0.00 0.00 0.00 0.00 0.00 0.00 0.00 0.00 0.02 0.09 0.23 0.48 0.92 1.43 1.75 1.60 1.17 0.78 0.57 0.51 0.58 0.66 0.73 0.89 0.93 0.85 0.77 0.73 0.58 0.44 0.40 0.36 0.33 0.30 0.28 0.30 0.32 0.30 0.29"}, "peaks_in_eV_(and_Mb)": {"r²SCAN, whole hole": "536.3 (1.89), 540.7 (1.02)", "r²SCAN, half a hole": "537.0 (1.63), 540.9 (1.36)", "LAK, whole hole": "536.1 (1.77), 540.8 (0.94)"}, "edge_eV": {"r²SCAN, whole hole": 534.24, "r²SCAN, half a hole": 534.66, "LAK, whole hole": 534.06}, "mean_energy_eV": {"r²SCAN, whole hole": 539.44, "r²SCAN, half a hole": 540.31, "LAK, whole hole": 539.41}}, "change_from_the_perfect_film_eV": {"edge": {"r²SCAN, whole hole": 1.6, "r²SCAN, half a hole": 1.97, "LAK, whole hole": 1.49}, "mean energy": {"r²SCAN, whole hole": 0.49, "r²SCAN, half a hole": 0.8, "LAK, whole hole": 0.49}}, "run_times": ["r²SCAN ground state, with core levels and field gradients, in VASP, 2 runs (180 to 181 atoms): 594 to 740 s each on 16 vCPUs (AMD EPYC).", "r²SCAN single point with a core hole, and its absorption at that density, in VASP, 2 runs (180 to 181 atoms): 2,223 to 2,258 s each on 16 vCPUs (AMD EPYC).", "r²SCAN single point with half a core hole, and its absorption at that density, in VASP, 2 runs (180 to 181 atoms): 2,209 to 3,772 s each on 16 vCPUs (AMD EPYC).", "LAK single point with a core hole, and its absorption at that density, in VASP, 2 runs (180 to 181 atoms): 1,951 to 2,102 s each on 16 vCPUs (AMD EPYC, Intel Xeon).", "LAK ground state, with core levels and field gradients, in VASP, 2 runs (180 to 181 atoms): 752 to 1,126 s each on 16 vCPUs (AMD EPYC, Intel Xeon)."]}